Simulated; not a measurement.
{"formula": "Ga4TiO8", "space_group": "C2/m", "property": "refractive index and optical absorption", "method": {"name": "r²SCAN by independent particles, moved to HSE06's gap, without excitons, local fields, phonons or spin–orbit coupling", "program": "dft", "known_error": "In our tests on 54 crystals with direct gaps over 1.2 eV, it missed the refractive index measured below the gap by 3% on average, while Abbe numbers were about a quarter too high, and absorption near the edge was often only half the measured."}, "notes": ["The onsets share the error of HSE06's gap. In our tests on 35 oxides of early transition metals to which it gave over 4 eV, HSE06's gap was always wider than the measured one, mostly an edge of absorption, by 1.0 eV on average.", "The remaining notes are on the crystal's structure and ground state.", "The gap in r²SCAN is typically 20 to 30% too narrow, by our tests."], "structure": {"cell": {"a": 12.234, "b": 3.023, "c": 9.494, "beta": 124.29}, "sites": [["Ga", "4i", 0.2402, 0, 0.6362], ["Ga", "4i", 0.4643, 0, 0.2877], ["Ti", "2a", 0, 0, 0], ["O", "4i", 0.1075, 0, 0.689], ["O", "4i", 0.1657, 0, 0.2201], ["O", "4i", 0.3546, 0, 0.5406], ["O", "4i", 0.4428, 0, 0.0794]], "relaxed_in": "r²SCAN", "starting_structure": "a calculated one from the Materials Project"}, "values": {"refractive_index_at_long_wavelengths": 1.94, "electronic_permittivity": 3.76, "refractive_index_at_589_nm": 1.98, "refractive_index_at_589_nm_by_polarisation": {"at 10° from a": 1.92, "along b": 2.0, "at 45° from c": 2.02}, "birefringence_at_long_wavelengths": 0.088, "birefringence_at_589_nm": 0.102, "abbe_number": 31, "onset_of_direct_absorption_at_1_per_μm_eV": 4.55, "onset_above_band_gap_eV": 0.29, "onset_of_direct_absorption_at_10_per_μm_eV": 5.27, "direct_absorption_at_589_nm_per_μm": 0, "efficiency_of_an_ideal_solar_cell_0.5_μm_thick_by_direct_absorption_percent": 0.0}, "ground_state": {"method": "r²SCAN", "program": "dft", "energy_above_hull_meV_per_atom": 5, "magnetic_order": "none"}, "notes_on_the_results": {"notes": ["Every transition is moved up by 1.27 eV, which makes the least direct gap 4.28 eV, as in HSE06. That is also its band gap, to within 0.02 eV.", "The transition across r²SCAN's least direct gap, at Γ, is forbidden or nearly so: its Kane energy 2|p|²/m is under 0.01 eV. The first transition at that point whose mean Kane energy is 1 eV or more lies 1.21 eV higher.", "Some polarisation reaches 1 per μm at 4.53 eV, and at 4.75 eV all of them do, a spread of 0.22 eV.", "Up to 11 eV, the mean ε₂, smoothed, has peaks of 4.7 at 5.8 eV and 4.0 at 8.7 eV."]}, "run_times": {"this_property": ["HSE06 single point with band energies (13 atoms, 81 k-points, bands at 1 k-point): 35 s on 16 vCPUs (AMD EPYC).", "r²SCAN single point with independent-particle optics, 2 runs (13 atoms, 108 k-points): 13 s (1 k-point for the optics, 25 empty bands) and 2.8 min (40 empty bands) on 4 vCPUs (AMD EPYC).", "Together these used 21 vCPU-minutes."]}}